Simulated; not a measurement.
{"formula": "LaYPt4", "space_group": "F-43m", "property": "relaxed structure and formation energy", "method": {"name": "r²SCAN", "program": "our DFT code", "known_error": "On alloys and other crystals with few anions or none in our tests, it missed measured formation enthalpies by 0.05 eV per atom and volumes by 1.5% on average. Its competing phases and elements may have used any of our builds. Put on one zero, their energies agreed within 0.13 meV per atom in nine of ten, but about one magnetic run in fifty ended in another state."}, "notes": ["A learned potential took the relaxation's first steps, and DFT finished it. No distortion of lower symmetry was looked for, except any that an order of spins or orbitals brings, so the crystal may be unstable against one.", "The values with spin–orbit coupling rest on a further run, with no atom moved. All the others leave it out. In our tests on six compounds, our DFT code and VASP differed by 0.01 eV per atom on average in the coupling's effect on the formation energy.", "The hull is built from a list of measured and predicted phases of these elements, in the same method. Most of those were relaxed by a learned potential and then loosely by DFT, which in a few left the potential's cell as it was.", "In our tests the cohesive energies of 22 transition metals missed by 0.4 eV per atom on average, and a compound carries its elements' errors in proportion.", "The states at the Fermi level are averaged over about 0.1 eV.", "The formation energy is relative to double hcp La, hcp Y (ferromagnetic in r²SCAN, unlike the real metal; the moments lower that metal by about 40 meV per Y atom) and fcc Pt.", "Our list of phases has no other structure of this formula, so none was compared."], "values": {"formation_energy_eV_per_atom": -1.151, "energy_above_hull_meV_per_atom": 41, "cohesive_energy_eV_per_atom": 6.28, "band_gap_eV": 0.0, "states_at_fermi_level_per_eV_per_atom": 0.25, "unenhanced_sommerfeld_coefficient_mJ_per_K2_per_mol_of_atoms": 0.58, "density_g_per_cm3": 14.45, "volume_Å3_per_atom": 19.31, "magnetic_order": "none", "formation_energy_with_spin_orbit_eV_per_atom": -1.131, "band_gap_with_spin_orbit_eV": 0.0, "states_at_fermi_level_with_spin_orbit_per_eV_per_atom": 0.28, "dimensions_of_bonding": 3, "is_polar": false, "nearest_neighbours_Å": {"Pt–Pt": 2.73, "La–Pt": 3.21, "Y–Pt": 3.21}, "neighbours": {"La": "12 Pt at 3.21 Å and 4 Y at 3.35 Å", "Y": "12 Pt at 3.21 Å and 4 La at 3.35 Å", "Pt": "6 Pt (3 at 2.73 and 3 at 2.75 Å), 3 Y at 3.21 Å and 3 La at 3.21 Å [icosahedron]"}, "lowest_mixture_of_other_formulas": [{"formula": "La7Pt16", "space_group": "I-42m", "share_of_atoms": 0.548, "formation_energy_eV_per_atom": -1.148, "structure_is_by_analogy": true}, {"formula": "YPt2", "space_group": "Cmcm", "share_of_atoms": 0.286, "formation_energy_eV_per_atom": -1.216, "structure_is_from": "our own calculations"}, {"formula": "Y3Pt4", "space_group": "R-3", "share_of_atoms": 0.167, "formation_energy_eV_per_atom": -1.296, "structure_is_by_analogy": true}], "energy_above_that_mixture_meV_per_atom": 41}, "structure": {"cell": {"a": 7.739}, "sites": [["La", "4a", 0, 0, 0], ["Y", "4c", 0.25, 0.25, 0.25], ["Pt", "16e", 0.6245, 0.6245, 0.6245]], "relaxed_in": "r²SCAN", "before_relaxation": {"source": "a calculated one from the Alexandria database", "space_group": "F-43m", "cell": {"a": 7.785}, "sites": [["La", "4a", 0, 0, 0], ["Y", "4c", 0.25, 0.25, 0.25], ["Pt", "16e", 0.6246, 0.6246, 0.6246]]}}, "notes_on_the_results": {"notes": ["The YPt₂ in the mixture lies 45 meV per atom below a measured form, which is in space group Fd-3m (COD 2310882).", "The relaxed crystal is itself among the listed phases, one from Alexandria.", "No lower state came from starting with parallel spins.", "Its electrons could fill whole bands, but these overlap the next by at least 0.71 eV."]}, "run_times": {"relaxation_and_ground_state": ["The learned potential PET-MAD, first guess at the structure, which DFT may not use (6 atoms): 10 s on 4 vCPUs (AMD EPYC).", "Our DFT code, r²SCAN single point, 5 runs (6 atoms): from 7 s (7×7×7 k-mesh, light settings) to 12 s (7×7×7 k-mesh, spin-polarised, light settings) on 4 vCPUs (AMD EPYC), summing to 46 s.", "Our DFT code, r²SCAN relaxation (6 atoms, 7×7×7 k-mesh, 4 steps): 11 s on 4 vCPUs (AMD EPYC).", "Our DFT code, r²SCAN single point with band energies, 4 runs (6 atoms, 7×7×7 k-mesh): from 8 s (bands at 15 k-points) to 22 s (bands at 235 k-points) on 4 vCPUs (AMD EPYC), summing to 55 s.", "Our DFT code, r²SCAN single point with density of states (6 atoms, 6×6×6 k-mesh, 12×12×12 k-mesh for the density of states): 14 s on 4 vCPUs (AMD EPYC).", "Our DFT code, r²SCAN+SOC single point with density of states (6 atoms, 6×6×6 k-mesh, 12×12×12 k-mesh for the density of states): 12 s on 16 vCPUs (AMD EPYC).", "Together these used 12 vCPU-minutes."]}}